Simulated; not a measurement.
{"reaction": "[Cu(H₂O)₆]²⁺ + C₃H₃NS ⇌ [Cu(C₃H₃NS)(H₂O)₅]²⁺ + H₂O", "what": "Binding of C₃H₃NS, to give Cu(II) with 1 × thiazole, at a net charge of +2", "ligand": {"name": "thiazole", "as_a_neutral_molecule": "C₃H₃NS", "SMILES_without_its_movable_protons,_and_with_its_donors_numbered": "c1c[n:1]cs1"}, "about": "An equilibrium in water at 25 °C and infinite dilution, of the sort that decides what wet etches, cleans and polishes dissolve and keep in solution. A complex here has one central atom, and is given in its lowest form found, with whatever number of bound waters that has. Ions and ligands are crossed to fill series, so many of these species would really precipitate, polymerise or react further, or form too slowly to be seen, and none of that is considered.", "series": ["Binding of C₃H₃NS, to give M(II) with 1 × thiazole, at a net charge of +2", "Binding of L, with a charge of 0, to give Cu(II) with 1 × L, at a net charge of +2", "Binding of C₃H₃NS, to give Cu(II) with n × thiazole, at a net charge of +2"], "method": {"solvent": "There are two models of the water, both inside a continuum. The fuller one gives each solute 12 explicit outer waters, beyond any that are bound to its centre. The other has no outer waters. The continuum has no hydrogen bonds, and hydrates small or highly charged ions too weakly, so without outer waters a reaction that neutralises charge is often too favourable by many powers of ten.", "structures": "The learned potential OrbMol-v2, with a cheap continuum and corrections from DFT, searched the number of bound waters, the donors, the protons' places, the shape and the conformation. The lowest forms were then relaxed in B3LYP-D4 by PySCF, in C-PCM water with SMD's radii, with def2-SVP on H to F, def2-TZVP on heavier atoms (less the main groups' f functions), and diffuse functions on N, chalcogens and halogens. They were ranked by their free energy in ωB97M-V, the main method, less 8 kJ/mol for each bound water, which is our estimate of its gain from outer waters. The lowest was given outer waters, as were any close second and any likely form with one or two more bound waters, which may last only among outer ones. The lowest of those was then taken, by that method and the potential's vibrations, or by DFT's own where those were in doubt. It's used in every method. The model with no outer waters uses the form from which that cluster was begun, which needn't be its own lowest. Except under its clusters, a species is described below as it is with no outer waters.", "outer_waters": "The learned potential searched about 250 arrangements of the outer waters on that form, and B3LYP-D4 relaxed the whole of the likeliest cluster in which the solute keeps its protons and ligands. Its vibrations are from one-sided differences of DFT's forces, less the potential's estimate of their anharmonic error. A solute X has the chemical potential of X(H₂O)₁₂, less that of (H₂O)₁₂ at a twelfth of the liquid's concentration. One minimum so stands for the liquid's many arrangements. Bound waters may come off as it relaxes, which leaves more than 12 outer ones, and those further ones are subtracted at water's own chemical potential. The solute's conformation isn't searched again among the waters, so it may keep an inner hydrogen bond that they would really open. A free ligand, or an ion with only water's ligands, usually has the mean of two or three independent searches. Any CCSD(T) value with outer waters is ωB97M-V's, plus what CCSD(T) changes in the reaction without them, in which each proton is for this counted as H₃O⁺ less H₂O. There is none if a species has another form among the waters.", "free_energies": "All methods share the terms for nuclear motion: a rigid rotor with B3LYP-D4's unscaled harmonic vibrations, from differences of its forces, with Grimme's free-rotor entropy for modes under about 100 cm⁻¹. Small imaginary wavenumbers, which waters' nearly free turns often give, count as real. The terms include the spin's multiplicity and the symmetry number, which for a complex and its clusters is that of its donors on the nearest ideal polyhedron, halved if it's chiral and its ligand isn't. A linear complex has the whole molecule's, if that is larger. Other forms, conformers and orbital degeneracy aren't counted. Solutes are at 1 mol/L, and water is the pure liquid.", "energies": "Final energies are single points by PySCF, in the def2-TZVPD basis with density fitting, in SMD's continuum of water at 25 °C, with SMD18's radii for Br and I and at least 2 Å for each metal. Elements past Kr have def2's scalar-relativistic core potentials, and there is no other relativity, no spin–orbit coupling and no counterpoise correction. The second continuum is C-PCM, with 1.2 times the van der Waals radii (1.32 Å for H, and at least 2.4 Å for metals) and no surface tensions. The values in a vacuum are on the same structures. There most ions with two or more negative charges don't bind their last electrons, which only the basis holds in. Open shells are unrestricted. Several fillings of the centre's open shell were tried where its levels lie close.", "water": "With outer waters, a water molecule's chemical potential is the step from (H₂O)₁₂ to (H₂O)₁₃, by the means of about 16 searches of each. Without them, it's that of one molecule in the continuum, at 55.34 mol/L.", "properties": "Charges, spins and Wiberg's bond orders are of ωB97M-V's orbitals in SMD, in intrinsic atomic orbitals that are built on the free atoms' Hartree–Fock orbitals. The frontier levels are that calculation's too, where the lowest empty one is often a diffuse state, and the dipole is about the centre of mass.", "tests": "Of 464 species that were searched again with twice the starts, 13 came out over 14 kJ/mol lower with outer waters, which is 2.5 powers of ten in a constant, and 13 as much higher. The largest fall was 25 kJ/mol. Of 925 searches of outer waters on ions that had several, 1 ended over 25 kJ/mol above their middle one, or the lower of two. Such a stray is left out, but wouldn't be noticed in a complex with a ligand, which nearly always has only one. In 189 reactions with no outer waters, ωB97M-V/def2-QZVPPD was 2.9 kJ/mol from the main method on average (4.2% of their free energies' mean size). In 189 reactions with no outer waters, ωB97M-V by Psi4 was 0.9 kJ/mol from the main method on average (1.3% of their free energies' mean size).", "runs": "The runs below include those on rival forms, whose warnings needn't apply to the forms that are used."}, "results": [{"model": "with 12 outer waters", "equation": "[Cu(H₂O)₆]²⁺ + C₃H₃NS ⇌ [Cu(C₃H₃NS)(H₂O)₅]²⁺ + H₂O", "known_error": "Against 553 binding constants that were measured, or follow from measured constants, ωB97M-V's values with 12 outer waters were 2.5 powers of ten off on average (50% of their mean size), with a mean error of +1.8. The other methods' average misses were: PBE0-D3(BJ) 3.3, r²SCAN-D4 2.9, CCSD(T) 2.5 (on 131). Between like-charged cases that differ only in the ion or the ligand, the 2741 changes were off by 67% of their measured mean size, and 92% of the 1754 of a power of ten or more had the right sign. Within one oxidation state, the 2708 changes were off by 67% of their measured mean size, and 92% of the 1736 of a power of ten or more had the right sign. The check of ωB97M-V, whose marks were 2 powers of ten, 50% and 85%, was missed. For the 270 with a ligand that we class, like this one, as binding by one donor, the mean error was +0.3, with a standard deviation of 1.9. For the 78 with this case's charges, the mean error was +2.4, with a standard deviation of 1.8. For the 59 with this ion, the mean error was +2.8, with a standard deviation of 2.0. Too few have this ligand to give an error for those.", "scatter": "Independent searches of one solute's outer waters scatter by about 6 kJ/mol, which here is a standard deviation of about 1.3 in the value.", "log₁₀ K of binding": {"ωB97M-V": 4.0, "PBE0-D3(BJ)": 3.4, "r²SCAN-D4": 3.5}, "agreement": "The 3 methods agree in sign, and span 0.6, or 15% of ωB97M-V's value. They share the structures and the model of the water, whose errors aren't in that spread."}, {"model": "with no outer waters", "equation": "[Cu(H₂O)₆]²⁺ + C₃H₃NS ⇌ [Cu(C₃H₃NS)(H₂O)₅]²⁺ + H₂O", "known_error": "Against 553 binding constants that were measured, or follow from measured constants, ωB97M-V's values with no outer waters were 9.3 powers of ten off on average (185% of their mean size), with a mean error of +9.3. The other methods' average misses were: PBE0-D3(BJ) 10.0, r²SCAN-D4 10.1, LC-ωPBE-D3(BJ) 10.4, CCSD(T) 9.1 (on 188). Between like-charged cases that differ only in the ion or the ligand, the 2741 changes were off by 121% of their measured mean size, and 93% of the 1754 of a power of ten or more had the right sign. Within one oxidation state, the 2708 changes were off by 120% of their measured mean size, and 93% of the 1736 of a power of ten or more had the right sign. The check of ωB97M-V, whose marks were 2 powers of ten, 50% and 85%, was missed. For the 270 with a ligand that we class, like this one, as binding by one donor, the mean error was +6.9, with a standard deviation of 5.1. For the 78 with this case's charges, the mean error was +4.3, with a standard deviation of 3.5. For the 59 with this ion, the mean error was +9.6, with a standard deviation of 5.4. Too few have this ligand to give an error for those.", "log₁₀ K of binding": {"ωB97M-V": 2.8, "PBE0-D3(BJ)": 3.3, "r²SCAN-D4": 3.0, "LC-ωPBE-D3(BJ)": 4.5}, "agreement": "The 4 methods agree in sign, and span 1.7, or 61% of ωB97M-V's value. They share the structures and the model of the water, whose errors aren't in that spread.", "in_another_continuum": {"ωB97M-V in C-PCM": 5.2}}], "free_energy's_parts_kJ_per_mol": {"ωB97M-V energy in a vacuum": -110.9, "ωB97M-V SMD solvation": 80.6, "B3LYP-D4 nuclear motion, with spin and symmetry": 14.3, "total with no outer waters": -16.0, "ωB97M-V change to the model with outer waters": -6.6, "total with 12 outer waters": -22.6}, "species": [{"species": "[Cu(H₂O)₆]²⁺", "spin": "doublet", "spins_tried": ["doublet"], "ωB97M-V_⟨S²⟩": 0.751, "coordination_number": 6, "shape": "octahedral", "bonds_to_the_centre": [{"donor": "H₂O", "B3LYP-D4_lengths_Å": [2.022, 2.025, 2.027, 2.028, 2.302, 2.309], "ωB97M-V_bond_orders": [0.18, 0.18, 0.18, 0.18, 0.07, 0.07]}], "ωB97M-V_charges_e": {"Cu": 1.49, "H₂O, on average": 0.09}, "ωB97M-V_spin_on_the_centre": 0.81, "most_positive_proton": {"on": "O", "ωB97M-V_charge_e": 0.442, "B3LYP-D4_bond_length_Å": 0.973}, "ωB97M-V_levels_eV": {"highest filled": -11.1, "lowest empty": -1.126}, "ωB97M-V_dipole_D": 3.8, "ωB97M-V_SMD_solvation_energy_kJ_per_mol": -919.8, "B3LYP-D4_zero_point_energy_kJ_per_mol": 385.2, "B3LYP-D4_symmetric_stretch_of_the_bonds_to_the_centre_cm⁻¹": 373, "symmetry_number": 24, "searched": {"relaxations by the learned potential": 264, "constitutions ranked by DFT": 8, "forms that DFT began to relax": 6}, "other_forms": [{"form": "[Cu(H₂O)₅]²⁺", "spin": "doublet", "shape": "square pyramidal", "donors": {"H₂O": 5}, "free_energy_above_it_with_no_outer_waters_kJ_per_mol": {"ωB97M-V": 5.5, "PBE0-D3(BJ)": 2.9, "r²SCAN-D4": 5.8, "LC-ωPBE-D3(BJ)": -0.2}}, {"form": "[Cu(H₂O)₄]²⁺", "spin": "doublet", "shape": "square planar", "donors": {"H₂O": 4}, "free_energy_above_it_with_no_outer_waters_kJ_per_mol": {"ωB97M-V": 33.1, "PBE0-D3(BJ)": 29.0, "r²SCAN-D4": 35.6, "LC-ωPBE-D3(BJ)": 23.6}}], "its_clusters_with_outer_waters": [{"hydrogen_bonds_given_to_the_outer_waters": 12, "hydrogen_bonds_taken_from_them": 5, "ωB97M-V_charge_on_them_e": 0.58, "B3LYP-D4_bonds_to_the_centre_Å": {"H₂O": [2.018, 2.023, 2.03, 2.035, 2.403, 2.435]}, "ωB97M-V_chemical_potential_less_that_with_no_outer_waters_kJ_per_mol": -25.5}, {"hydrogen_bonds_given_to_the_outer_waters": 12, "hydrogen_bonds_taken_from_them": 4, "ωB97M-V_charge_on_them_e": 0.6, "B3LYP-D4_bonds_to_the_centre_Å": {"H₂O": [1.963, 1.994, 2.066, 2.082, 2.33, 2.508]}, "ωB97M-V_chemical_potential_less_that_with_no_outer_waters_kJ_per_mol": -27.8}, {"hydrogen_bonds_given_to_the_outer_waters": 12, "hydrogen_bonds_taken_from_them": 4, "ωB97M-V_charge_on_them_e": 0.62, "B3LYP-D4_bonds_to_the_centre_Å": {"H₂O": [2.004, 2.019, 2.022, 2.033, 2.425, 2.428]}, "ωB97M-V_chemical_potential_less_that_with_no_outer_waters_kJ_per_mol": -25.9}]}, {"species": "C₃H₃NS", "spin": "singlet", "ωB97M-V_most_negative_donor's_charge_e": -0.42, "ωB97M-V_levels_eV": {"highest filled": -9.382, "lowest empty": 1.013}, "ωB97M-V_dipole_D": 2.37, "ωB97M-V_SMD_solvation_energy_kJ_per_mol": -18.1, "B3LYP-D4_zero_point_energy_kJ_per_mol": 144.3, "symmetry_number": 1, "searched": {"relaxations by the learned potential": 88, "constitutions ranked by DFT": 1, "forms that DFT began to relax": 1}, "its_clusters_with_outer_waters": [{"hydrogen_bonds_given_to_the_outer_waters": 0, "hydrogen_bonds_taken_from_them": 2, "ωB97M-V_charge_on_them_e": -0.11, "ωB97M-V_chemical_potential_less_that_with_no_outer_waters_kJ_per_mol": 28.2}, {"hydrogen_bonds_given_to_the_outer_waters": 0, "hydrogen_bonds_taken_from_them": 1, "ωB97M-V_charge_on_them_e": -0.1, "ωB97M-V_chemical_potential_less_that_with_no_outer_waters_kJ_per_mol": 24.1}, {"hydrogen_bonds_given_to_the_outer_waters": 0, "hydrogen_bonds_taken_from_them": 1, "ωB97M-V_charge_on_them_e": -0.09, "ωB97M-V_chemical_potential_less_that_with_no_outer_waters_kJ_per_mol": 25.8}]}, {"species": "[Cu(C₃H₃NS)(H₂O)₅]²⁺", "spin": "doublet", "spins_tried": ["doublet"], "ωB97M-V_⟨S²⟩": 0.752, "coordination_number": 6, "shape": "octahedral", "opposite_each_other": ["H₂O and H₂O", "H₂O and H₂O", "H₂O and ring N of C₃H₃NS"], "bonds_to_the_centre": [{"donor": "ring N of C₃H₃NS", "B3LYP-D4_lengths_Å": [1.982], "ωB97M-V_bond_orders": [0.26]}, {"donor": "H₂O", "B3LYP-D4_lengths_Å": [2.027, 2.073, 2.074, 2.328, 2.329], "ωB97M-V_bond_orders": [0.17, 0.16, 0.15, 0.07, 0.07]}], "ωB97M-V_charges_e": {"Cu": 1.45, "C₃H₃NS": 0.16, "H₂O, on average": 0.08}, "ωB97M-V_spin_on_the_centre": 0.78, "most_positive_proton": {"on": "O", "ωB97M-V_charge_e": 0.44, "B3LYP-D4_bond_length_Å": 0.972}, "ωB97M-V_levels_eV": {"highest filled": -9.962, "lowest empty": -1.018}, "ωB97M-V_dipole_D": 12.48, "ωB97M-V_SMD_solvation_energy_kJ_per_mol": -826.5, "B3LYP-D4_zero_point_energy_kJ_per_mol": 469.5, "symmetry_number": 4, "searched": {"relaxations by the learned potential": 132, "constitutions ranked by DFT": 4, "forms that DFT began to relax": 6}, "other_forms": [{"form": "[Cu(C₃H₃NS)(H₂O)₄]²⁺", "spin": "doublet", "shape": "square pyramidal", "donors": {"ring N of C₃H₃NS": 1, "H₂O": 4}, "free_energy_above_it_with_no_outer_waters_kJ_per_mol": {"ωB97M-V": 2.0, "PBE0-D3(BJ)": -1.4, "r²SCAN-D4": 1.6, "LC-ωPBE-D3(BJ)": -4.7}}, {"form": "[Cu(C₃H₃NS)(H₂O)₃]²⁺", "spin": "doublet", "shape": "square planar", "donors": {"ring N of C₃H₃NS": 1, "H₂O": 3}, "free_energy_above_it_with_no_outer_waters_kJ_per_mol": {"ωB97M-V": 27.0, "PBE0-D3(BJ)": 21.5, "r²SCAN-D4": 27.7, "LC-ωPBE-D3(BJ)": 15.9}}], "B3LYP-D4_harmonic_wavenumbers_cm⁻¹": "64i 1i 51 58 74 80 99 102 110 123 135 137 141 149 153 168 198 202 209 211 283 299 310 352 376 396 406 469 481 486 520 617 636 644 648 666 739 798 832 883 928 929 1080 1128 1246 1358 1439 1556 1573 1574 1577 1578 1580 3255 3256 3270 3734 3738 3740 3761 3761 3808 3812 3814 3839 3840", "B3LYP-D4_atoms_Å": "Cu 0.000 0.000 0.000; C 3.551 -1.169 -1.905; C 2.760 -0.676 -0.907; N 1.417 -0.655 -1.222; C 1.173 -1.120 -2.431; S 2.580 -1.612 -3.254; H 4.633 -1.293 -1.912; H 3.088 -0.318 0.066; H 0.176 -1.182 -2.866; O 0.330 1.950 -0.625; O 1.433 0.395 1.793; O -0.354 -1.930 0.667; O -1.456 0.712 1.217; O -1.696 -0.247 -1.575; H -0.444 2.520 -0.483; H 0.545 2.034 -1.569; H 1.390 1.310 2.114; H 1.240 -0.149 2.573; H -0.796 -1.954 1.532; H 0.452 -2.464 0.775; H -2.316 0.275 1.090; H -1.245 0.613 2.161; H -2.241 0.550 -1.674; H -2.325 -0.950 -1.349", "forms_compared_with_outer_waters": {"about": "Each is from its own search, and as DFT left it. Their free energies are by ωB97M-V and the learned potential's vibrations, and are unsure by about 10 kJ/mol. ", "forms": [{"form": "[Cu(C₃H₃NS)(H₂O)₅]²⁺", "spin": "doublet", "shape": "octahedral", "donors": {"ring N of C₃H₃NS": 1, "H₂O": 5}, "free_energy_kJ_per_mol": 0}, {"form": "[Cu(C₃H₃NS)(H₂O)₄]²⁺", "spin": "doublet", "shape": "square pyramidal", "donors": {"ring N of C₃H₃NS": 1, "H₂O": 4}, "free_energy_kJ_per_mol": 1}]}, "its_clusters_with_outer_waters": [{"hydrogen_bonds_given_to_the_outer_waters": 10, "hydrogen_bonds_taken_from_them": 5, "ωB97M-V_charge_on_them_e": 0.49, "B3LYP-D4_bonds_to_the_centre_Å": {"ring N of C₃H₃NS": [1.992], "H₂O": [2.007, 2.066, 2.088, 2.396, 2.439]}, "ωB97M-V_chemical_potential_less_that_with_no_outer_waters_kJ_per_mol": -16.1}], "the_first_cluster's_B3LYP-D4_atoms_Å": "Cu 0.000 0.000 0.000; C 3.839 0.153 -1.720; C 2.832 0.480 -0.857; N 1.666 -0.222 -1.069; C 1.763 -1.070 -2.070; S 3.296 -1.060 -2.813; H 4.849 0.555 -1.766; H 2.885 1.214 -0.057; H 0.953 -1.719 -2.400; O 0.116 2.064 -0.296; O 1.307 0.174 2.052; O 0.008 -2.039 0.330; O -1.691 0.210 1.061; O -1.288 -0.038 -2.020; H -0.760 2.476 -0.091; H 0.257 2.203 -1.271; H 1.561 1.123 2.118; H 0.644 0.007 2.751; H -0.605 -2.334 1.049; H 0.926 -2.265 0.656; H -2.358 -0.480 0.762; H -1.509 0.017 2.017; H -2.161 0.421 -1.928; H -1.495 -0.991 -2.141; O -1.800 -2.836 2.238; H -2.577 -2.583 1.692; H -1.900 -3.779 2.438; O 2.461 -3.977 3.536; H 1.852 -4.722 3.411; H 2.140 -3.535 4.338; O -3.617 1.383 -1.787; H -3.351 1.973 -1.050; H -4.333 0.822 -1.420; O -0.955 -0.590 3.537; H -1.407 -0.329 4.353; H -1.263 -1.500 3.322; O 1.895 2.853 1.692; H 1.471 3.507 2.268; H 1.282 2.743 0.931; O -2.439 2.730 0.371; H -2.362 1.878 0.859; H -2.737 3.393 1.011; O -1.735 -2.716 -1.722; H -1.750 -3.553 -2.243; H -0.963 -2.755 -1.122; O -3.361 -1.702 0.271; H -2.921 -2.114 -0.510; H -4.201 -1.308 -0.056; O -5.577 -0.366 -0.721; H -6.130 -0.821 -1.376; H -6.203 0.001 -0.076; O 0.329 1.954 -2.985; H -0.183 2.592 -3.505; H -0.259 1.169 -2.883; O 2.457 -2.250 1.349; H 2.465 -2.849 2.130; H 2.278 -1.354 1.709; O -1.887 -5.009 -3.240; H -1.058 -5.243 -3.686; H -2.113 -5.798 -2.721"}], "run_times": ["a search by a learned potential (OrbMol-v2, with a cheap continuum), with single points by B3LYP-D4 in C-PCM water in PySCF, 3 runs (3 to 19 atoms): 18 to 197 s each on 8 vCPUs (AMD EPYC, Intel Xeon).", "relaxation of the likeliest forms by B3LYP-D4 in C-PCM water, in PySCF (19 atoms): 597 s on 8 vCPUs (AMD EPYC).", "a search by a learned potential (OrbMol-v2, with a cheap continuum), with single points and forces by B3LYP-D4 in C-PCM water in PySCF, 2 runs (19 to 24 atoms): 230 to 393 s each on 8 vCPUs (AMD EPYC).", "relaxation of the likeliest forms by B3LYP-D4 in C-PCM water, in PySCF, 2 runs (3 to 8 atoms): 17 to 32 s each on 4 vCPUs (AMD EPYC).", "vibrations by B3LYP-D4 in C-PCM water, in PySCF, 2 runs (3 to 8 atoms): 5 to 63 s each on 4 vCPUs (AMD EPYC).", "def2-TZVPD single points in PySCF, in four functionals in SMD water, and in ωB97M-V also in C-PCM and a vacuum, 10 runs (3 to 24 atoms): 11 to 1,549 s each on 4 vCPUs (AMD EPYC, Intel Xeon).", "vibrations by B3LYP-D4 in C-PCM water, in PySCF, 6 runs (13 to 24 atoms): 98 to 1,020 s each on 16 vCPUs (AMD EPYC, Intel Xeon).", "a search of outer waters by a learned potential (OrbMol-v2, with a cheap continuum), 8 runs (44 to 60 atoms): 746 to 1,327 s each on 32 vCPUs (AMD EPYC, Intel Xeon).", "relaxation with outer waters by B3LYP-D4 in C-PCM water, in PySCF, 6 runs (44 to 55 atoms): 429 to 1,263 s each on 16 vCPUs (AMD EPYC, Intel Xeon).", "vibrations with outer waters by B3LYP-D4 in C-PCM water, in PySCF, 17 runs (44 to 60 atoms): 1,244 to 2,278 s each on 32 vCPUs (AMD EPYC, Intel Xeon).", "def2-TZVPD single points in PySCF, in three functionals in SMD water, 6 runs (44 to 55 atoms): 458 to 1,498 s each on 16 vCPUs (AMD EPYC, Intel Xeon).", "relaxation of the likeliest forms by B3LYP-D4 in C-PCM water, in PySCF (24 atoms): 704 s on 16 vCPUs (AMD EPYC).", "relaxation with outer waters by B3LYP-D4 in C-PCM water, in PySCF, 2 runs (57 to 60 atoms): 1,292 to 1,569 s each on 32 vCPUs (AMD EPYC, Intel Xeon).", "def2-TZVPD single points in PySCF, in three functionals in SMD water, 2 runs (57 to 60 atoms): 1,199 to 1,419 s each on 32 vCPUs (Intel Xeon)."]}